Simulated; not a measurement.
{"formula": "SiAs2", "space_group": "Pa-3", "property": "relaxed structure and ground state", "method": {"name": "OFR2", "program": "VASP 6.6.1", "in_general": "The crystal is relaxed with density functional theory in VASP, a plane-wave PAW code, using OFR2, a meta-GGA functional that takes the density's Laplacian in place of the orbitals' kinetic energy, with spin. DFT starts from a learned potential's guess (PET-MAD or PET-OMat) where that lies near the starting structure, and from the starting structure too where the guess goes far. A few collinear magnetic orders are tried wherever a moment survives, and the relaxation keeps the starting symmetry unless such an order lowers it. All this is at 0 K, for perfectly ordered crystals, without zero-point energy, spin–orbit coupling, a Hubbard U or long-range dispersion forces. VASP gives the energies, forces and stresses, and our own optimiser moves the atoms and the cell, with the stress corrected for the finite cutoff. In our tests 14 of 17 magnets with up to four atoms gave a result, for 4 to 38 core-hours each, and most larger ones hadn't after three hours on 16 CPUs. Its stress missed its energy's slope by enough to move the volumes of elemental H, Mn and Fe by 4 to 5%, and its forces on Zr were noisy by up to 0.08 eV/Å. Two elements that it doesn't take here converged in it to energies that seem too low by over 0.1 eV per atom, and a compound could do the same.", "caveats": ["In our tests this functional took one or more elements, which it isn't run on, to energies that seem too low by over 0.1 eV per atom. A compound could do the same."]}, "structure": {"cell": {"a": 6.037}, "sites": [["Si", "4a", 0, 0, 0], ["As", "8c", 0.385, 0.385, 0.385]], "relaxed_in": "OFR2", "starting_structure": "a calculated one from the Materials Project", "before_relaxation": {"space_group": "Pa-3", "cell": {"a": 6.104}, "sites": [["Si", "4a", 0, 0, 0], ["As", "8c", 0.3843, 0.3843, 0.3843]]}}, "values": {"volume_Å3_per_atom": 18.34, "density_g_per_cm3": 5.37, "formation_energy_eV_per_atom": 0.008, "band_gap_eV": 0.0, "magnetic_order": "none"}, "notes_on_the_results": {"notes": ["Relaxed SiAs₂: space group Pa-3, 12 atoms in the primitive cell, 18.34 Å³ per atom, 5.37 g/cm³", "Neighbours: Si has 6 As at 2.52 Å [SiAs₆ octahedron, angles 86 to 94°]. As has 1 As at 2.41 Å and 3 Si at 2.52 Å.", "Formation energy: 0.008 eV per atom, from Si (space group Fd-3m) and grey As (space group R-3m).", "Magnetism: no moments survive from a start with parallel spins.", "Band gap (OFR2): none, so it is a metal. Its electrons could fill whole bands, but these overlap the next by at least 0.82 eV. The density of states at the Fermi level, averaged over about 0.1 eV, is 0.18 per eV per atom."]}, "run_times": {"this_calculation": ["VASP, OFR2 single point (12 atoms, 3×3×3 k-mesh, spin-polarised, light settings): 77 s on 4 vCPUs (AMD EPYC).", "VASP, OFR2 single point (12 atoms, 250 k-points): 47 s on 16 vCPUs (AMD EPYC).", "The learned potential PET-OMat, finite-difference Hessian to precondition DFT's relaxation (12 atoms): 11 s on 4 vCPUs (Intel Xeon).", "VASP, OFR2 relaxation (12 atoms, 5×5×5 k-mesh, 4 steps): 88 s on 16 vCPUs (AMD EPYC).", "VASP, OFR2 single point with band energies (12 atoms, 250 k-points, bands at 35 k-points): 88 s on 16 vCPUs (AMD EPYC).", "Together these used 65 vCPU-minutes."]}}